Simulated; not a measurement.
{"formula": "BiB3O6", "space_group": "C2", "property": "relaxed structure and ground state", "method": {"name": "LAK", "program": "VASP 6.6.1", "in_general": "The crystal is relaxed with density functional theory in VASP, a plane-wave PAW code, using LAK, a meta-GGA functional, with spin. DFT starts from a learned potential's guess (PET-MAD or PET-OMat) where that lies near the starting structure, and from the starting structure too where the guess goes far. A few collinear magnetic orders are tried wherever a moment survives, and the relaxation keeps the starting symmetry unless such an order lowers it. All this is at 0 K, for perfectly ordered crystals, without zero-point energy, spin–orbit coupling, a Hubbard U or long-range dispersion forces. VASP gives the energies, forces and stresses, and our own optimiser moves the atoms and the cell, with the stress corrected for the finite cutoff.", "caveats": ["Spin–orbit coupling, which is left out, may narrow this gap. In our tests on 266 insulators with bismuth, pooled over methods from PBE and r²SCAN to hybrids and G₀W₀, it took 0.45 eV off the gap in the median, and up to 1.7."]}, "values": {"volume_Å3_per_atom": 11.49, "density_g_per_cm3": 4.88, "formation_energy_eV_per_atom": -2.279, "band_gap_eV": 4.31, "least_direct_gap_eV": 4.8, "magnetic_order": "none"}, "structure": {"cell": {"a": 7.113, "b": 5.095, "c": 6.583, "beta": 105.66}, "sites": [["Bi", "2a", 0, 0, 0], ["B", "2b", 0, 0.7088, 0.5], ["B", "4c", 0.2481, 0.5542, 0.3065], ["O", "4c", 0.0947, 0.8831, 0.6825], ["O", "4c", 0.1467, 0.5423, 0.4511], ["O", "4c", 0.2099, 0.7014, 0.1261]], "relaxed_in": "LAK", "starting_structure": "a measured one from the Crystallography Open Database", "before_relaxation": {"space_group": "C2", "cell": {"a": 7.116, "b": 4.993, "c": 6.508, "beta": 105.62}, "sites": [["Bi", "2a", 0, 0, 0], ["B", "2b", 0, 0.709, 0.5], ["B", "4c", 0.248, 0.556, 0.306], ["O", "4c", 0.092, 0.885, 0.684], ["O", "4c", 0.146, 0.541, 0.451], ["O", "4c", 0.208, 0.706, 0.124]]}}, "measured": ["Measured at an unlisted temperature: a = 7.116 Å, b = 4.993 Å, c = 6.508 Å and β = 105.62° (Acta Crystallographica C 40, 343, 1984; COD 2018871). The relaxed volume is 3.2% larger. In the measured cell, the relaxed fractional coordinates put every atom within 0.03 Å of its measured place."], "notes_on_the_results": {"notes": ["Relaxed BiB₃O₆: space group C2, 10 atoms in the primitive cell, 11.49 Å³ per atom, 4.88 g/cm³", "Neighbours: Bi has 6 O (2 at 2.14, 2 at 2.44 and 2 at 2.63 Å, the nearest two 89° apart). B1 has 4 O (2 at 1.45 and 2 at 1.50 Å). B2 has 3 O (1 at 1.34, 1 at 1.37 and 1 at 1.40 Å). O1 has 2 B at 1.40 and 1.50 Å (126° apart) and 1 Bi at 2.44 Å. O2 has 2 B at 1.34 and 1.45 Å (134° apart). O3 has 1 B at 1.37 Å and 2 Bi at 2.14 and 2.63 Å.", "Formation energy: −2.279 eV per atom, from rhombohedral Bi (space group R-3m), α-rhombohedral B (space group R-3m) and O₂ molecules.", "Magnetism: no moments survive from a start with parallel spins.", "Band gap (LAK): 4.31 eV, indirect, from the zone-boundary point k = (1, 0, −0.5) to the zone-boundary point k = (0, 0, 0.5). The least direct gap is 4.80 eV, at the zone-boundary point k = (0, 0, 0.5). Spin–orbit coupling, which is left out, may narrow this gap. In our tests on 266 insulators with bismuth, pooled over methods from PBE and r²SCAN to hybrids and G₀W₀, it took 0.45 eV off the gap in the median, and up to 1.7. Here k is in the reciprocal axes of the conventional cell."]}, "run_times": {"this_calculation": ["VASP, LAK single point, 2 runs (10 atoms): 79 s (48 k-points, spin-polarised, light settings) and 2.0 min (180 k-points) on 4 vCPUs (AMD EPYC).", "The learned potential PET-OMat, finite-difference Hessian to precondition DFT's relaxation (10 atoms): 12 s on 4 vCPUs (AMD EPYC).", "VASP, LAK relaxation (10 atoms, 48 k-points, 4 steps): 3.3 min on 4 vCPUs (AMD EPYC).", "VASP, LAK single point with band energies (10 atoms, 96 k-points, bands at 217 k-points): 6.2 min on 4 vCPUs (AMD EPYC).", "Together these used 52 vCPU-minutes."]}}